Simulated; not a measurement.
{"material": "amorphous Ni₆₆W₃₄", "family": "amorphous metals", "design": {"base": "Ni", "second": "W", "second_percent": 34, "third": null, "third_percent": 0, "fourth": null, "fourth_percent": 0}, "nominal_atomic_percent": {"Ni": 66.0, "W": 34.0}, "method": "One cell of this glass, which learned potentials quenched from the melt and DFT then relaxed. One cell's values scatter about the glass's. So fast a quench leaves more disorder than a real glass has, and the composition may really crystallise or unmix. VASP then calculated the cells in r²SCAN at one k-point, without spin. A cell counts as relaxed if no force is over 0.15 eV/Å. For the moduli, our DFT code relaxed the atoms of this cell further, to a tolerance of 0.01 eV/Å, in r²SCAN at one k-point, at VASP's volume and with spin treated as in VASP. No atom moved by more than 0.02 Å. Our DFT code then relaxed the atoms again under each of six strains, at ±1%. A cell gives no moduli if an atom then moves by over 0.15 Å. One k-point is coarse for a metal, so a finer mesh could move the moduli either way. The moduli are Voigt's averages, an upper bound. Neighbours are counted within the mean of their solid-angle shells, and their means are over the atoms. The mean bond length averages each kind of bond's median. The formation energy is from the elements' crystals and molecules, whose runs had their own cutoff and k-meshes, with no correction.", "check_against_measurements": {"summary": "Against measurements on amorphous metals, this method's mean error, and its root-mean-square error in a change, were: density 3% high and 9% (31 cases); Young's modulus 9% low and 17% (58 cases, and 2 with no value). Over amorphous materials of all sorts, they were 1% high and 2% for 50 bond lengths, and 1% high and 13% for 53 coordination numbers. No formation energy or thermal conductivity was compared. Magnetisations were compared almost only for alloys rich in Fe, Co and Ni. The spins start parallel, so a dilute alloy can keep a moment here and really be no ferromagnet, as Co₄₅Y₅₅ did, with 0.12 T. Moduli for which DFT relaxed the atoms under strain, as here, weren't compared with measurements. In those that were, a learned potential proposed how the atoms shift, which relaxes them less fully, and so gives stiffer values. So this record's method is probably further below measured moduli, on average, than that comparison shows.", "properties": {"density": {"bar": "missed, with an error in a change of 9%, against a bar of 5.5% and 80% for predicting no change", "least_change_taken_as_resolved": "10%"}, "Young's modulus": {"bar": "unchecked", "least_change_taken_as_resolved": "22%"}}}, "atoms_in_the_cell": {"Ni": 66, "W": 34}, "density_g_per_cm3": 13.548, "youngs_modulus_gpa": 149.0, "mean_coordination": 12.14, "mean_bond_length_angstrom": 2.586, "formation_energy_ev_per_atom": 0.158, "bulk_modulus_gpa": 255.059, "shear_modulus_gpa": 53.114, "failures": [], "structure_from_the_learned_potential": {"cubic_cell_side_angstrom": 10.733, "positions_angstrom": {"Ni": [[0.777, 0.41, 8.671], [0.226, 8.714, 0.99], [9.267, 7.782, 5.949], [2.082, 7.891, 9.054], [1.354, 6.779, 1.596], [5.862, 1.58, 4.094], [6.634, 9.223, 9.033], [3.897, 0.567, 5.245], [2.493, 7.748, 6.753], [7.414, 6.245, 5.973], [1.919, 9.516, 4.845], [4.244, 9.796, 3.609], [8.053, 0.61, 4.443], [0.033, 4.809, 1.29], [3.797, 4.152, 7.137], [9.19, 2.664, 4.655], [7.956, 0.549, 0.847], [6.804, 4.804, 9.646], [5.938, 0.676, 9.965], [9.574, 6.896, 1.628], [8.524, 10.122, 6.439], [5.319, 10.712, 7.619], [9.164, 9.592, 2.277], [8.262, 3.848, 6.53], [4.954, 4.688, 0.472], [4.544, 5.627, 8.907], [2.382, 8.807, 2.344], [4.29, 9.611, 9.619], [6.574, 6.85, 8.412], [10.664, 8.99, 9.31], [10.262, 0.204, 0.236], [8.684, 8.319, 8.231], [6.165, 9.441, 0.545], [0.62, 3.499, 5.586], [2.404, 5.425, 5.662], [4.468, 7.956, 8.154], [10.259, 2.196, 9.454], [9.188, 4.42, 10.104], [4.902, 8.163, 2.094], [1.46, 1.127, 5.452], [3.583, 6.135, 2.055], [0.953, 4.049, 10.048], [10.293, 10.418, 4.604], [4.333, 2.281, 0.486], [8.204, 8.912, 4.297], [5.378, 3.293, 5.637], [0.824, 7.208, 5.415], [8.339, 6.559, 3.706], [7.341, 7.747, 1.813], [4.32, 5.166, 4.231], [3.339, 7.931, 0.336], [6.122, 10.256, 5.23], [0.06, 7.079, 7.685], [2.596, 5.834, 10.477], [5.89, 5.926, 2.515], [3.353, 1.038, 9.296], [8.056, 2.74, 8.629], [9.503, 1.08, 2.774], [8.185, 6.647, 10.285], [9.409, 4.411, 3.145], [8.645, 5.851, 8.019], [5.863, 1.18, 1.764], [7.643, 2.623, 2.688], [3.741, 1.814, 7.034], [4.303, 8.957, 5.911], [6.279, 4.666, 7.363]], "W": [[10.362, 4.238, 7.923], [3.161, 7.419, 4.192], [8.754, 0.192, 8.829], [7.031, 1.608, 6.472], [0.21, 9.486, 6.827], [5.161, 3.493, 2.659], [10.711, 8.137, 3.507], [1.96, 5.563, 8.059], [3.314, 1.464, 2.937], [7.773, 5.03, 1.429], [5.516, 2.603, 8.448], [0.739, 2.695, 3.164], [6.66, 10.007, 2.831], [9.836, 5.485, 5.479], [5.987, 7.608, 4.276], [3.964, 10.51, 1.11], [0.046, 6.527, 10.106], [9.846, 1.621, 6.809], [7.136, 4.38, 4.359], [5.621, 7.034, 10.701], [4.772, 6.35, 6.395], [1.049, 5.316, 3.551], [2.984, 3.12, 4.854], [6.98, 2.77, 0.19], [8.59, 8.966, 10.696], [9.646, 2.63, 1.017], [1.019, 0.072, 2.509], [2.773, 10.167, 7.423], [1.894, 9.914, 10.466], [1.583, 2.529, 7.764], [6.695, 8.527, 6.715], [1.704, 1.74, 0.448], [2.553, 3.962, 1.605], [3.29, 3.602, 9.546]]}}, "structure_relaxed_by_dft": {"cubic_cell_side_angstrom": 10.746, "positions_angstrom": {"Ni": [[0.753, 0.43, 8.747], [0.18, 8.708, 0.969], [9.287, 7.764, 5.949], [2.099, 7.878, 9.053], [1.349, 6.789, 1.61], [5.947, 1.572, 4.114], [6.614, 9.042, 9.071], [3.973, 0.611, 5.282], [2.485, 7.747, 6.754], [7.443, 6.231, 6.022], [1.944, 9.531, 4.81], [4.239, 9.821, 3.621], [8.101, 0.631, 4.553], [0.1, 4.747, 1.264], [3.778, 4.17, 7.122], [9.207, 2.726, 4.629], [7.976, 0.601, 0.904], [6.805, 4.77, 9.641], [6.571, 0.66, 9.599], [9.615, 6.803, 1.653], [8.565, 10.118, 6.467], [5.277, 10.637, 7.6], [9.161, 9.619, 2.239], [8.229, 3.795, 6.549], [4.921, 4.736, 0.461], [4.525, 5.638, 8.913], [2.394, 8.81, 2.326], [4.357, 9.691, 9.658], [6.559, 6.775, 8.349], [10.695, 8.971, 9.303], [10.279, 0.23, 0.272], [8.716, 8.292, 8.222], [6.177, 9.656, 0.522], [0.613, 3.468, 5.599], [2.356, 5.436, 5.646], [4.478, 7.984, 8.181], [10.259, 2.218, 9.512], [9.185, 4.426, 10.159], [4.961, 8.242, 2.061], [1.521, 1.099, 5.541], [3.583, 6.198, 2.056], [0.976, 4.059, 10.019], [10.35, 10.441, 4.615], [4.259, 2.291, 0.554], [8.287, 8.958, 4.305], [5.367, 3.253, 5.633], [0.821, 7.246, 5.363], [8.351, 6.612, 3.733], [7.369, 7.772, 1.757], [4.283, 5.188, 4.239], [3.357, 7.941, 0.32], [6.126, 10.254, 5.24], [0.082, 7.091, 7.659], [2.594, 5.856, 10.477], [5.84, 5.967, 2.508], [3.285, 1.046, 9.343], [8.044, 2.669, 8.706], [9.501, 1.069, 2.825], [8.153, 6.681, 10.291], [9.403, 4.498, 3.095], [8.67, 5.843, 8.061], [5.82, 1.158, 1.795], [7.648, 2.617, 2.735], [3.729, 1.817, 7.086], [4.307, 8.947, 5.915], [6.266, 4.602, 7.357]], "W": [[10.35, 4.215, 7.926], [3.177, 7.44, 4.196], [8.899, 0.166, 8.774], [6.966, 1.55, 6.584], [0.239, 9.516, 6.841], [5.185, 3.491, 2.687], [10.689, 8.191, 3.466], [1.927, 5.54, 8.066], [3.326, 1.453, 2.998], [7.662, 5.042, 1.417], [5.476, 2.619, 8.515], [0.739, 2.703, 3.152], [6.694, 10.002, 2.869], [9.875, 5.463, 5.494], [5.992, 7.646, 4.295], [3.91, 10.555, 1.114], [10.718, 6.507, 10.093], [9.88, 1.642, 6.805], [7.114, 4.437, 4.35], [5.655, 7.116, 10.663], [4.759, 6.364, 6.388], [1.039, 5.282, 3.556], [2.951, 3.154, 4.825], [6.868, 2.797, 0.304], [8.595, 9.019, 10.679], [9.591, 2.634, 1.056], [1.051, 0.083, 2.492], [2.74, 10.177, 7.433], [1.881, 9.91, 10.48], [1.551, 2.513, 7.808], [6.705, 8.517, 6.7], [1.654, 1.783, 0.46], [2.593, 4.006, 1.639], [3.291, 3.594, 9.548]]}}, "run_times": ["tight r²SCAN relaxation in our DFT code, 6 runs (100 atoms): 26 to 65 s each on 16 vCPUs (AMD EPYC).", "r²SCAN relaxations in our DFT code at a strain of each sign, 31 runs (100 atoms): 51 to 202 s each on 16 vCPUs (AMD EPYC, Intel Xeon)."]}